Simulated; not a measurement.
{"formula": "Pb2As2O7", "space_group": "C2/m", "property": "Bader charges", "method": {"name": "r²SCAN, with Bader's analysis of the density", "program": "our DFT code", "known_error": "In our tests on over 100 crystals, our DFT code's and VASP's mean charges of an element differed by 0.01 e in the median, and by about 0.3 e at most, in perchlorates, where our DFT code's match a calculation with all the electrons."}, "notes": ["Sites are numbered by element in the order of the structure's list, and are given only where an element's atoms differ by 0.05 e or more.", "A Bader charge is not an oxidation state: in a salt it's usually smaller, and in an alloy it also counts how the atoms share the space.", "Our own script averages the atoms' charges, and gives any maximum of the density on a bond between two like atoms of a non-metal or metalloid to those atoms.", "The values leave out spin–orbit coupling.", "The remaining notes are on the crystal's structure and ground state.", "The gap in r²SCAN is typically 20 to 30% too narrow, by our tests.", "With spin–orbit coupling a gap in r²SCAN is usually too narrow, so it needn't be nearer the real one than the gap without."], "values": {"mean_charges_e": {"Pb": 1.53, "As": 2.84, "O": -1.25}, "charges_of_unlike_sites_e": {"O1": -1.31, "O2": -1.24, "O3": -1.24}, "mean_basin_volumes_Å3": {"Pb": 23.3, "As": 8.0, "O": 17.0}}, "structure": {"cell": {"a": 7.386, "b": 10.106, "c": 4.947, "beta": 100.14}, "sites": [["Pb", "4g", 0, 0.3067, 0], ["As", "4i", 0.2237, 0, 0.4277], ["O", "2c", 0, 0, 0.5], ["O", "4i", 0.3654, 0, 0.7342], ["O", "8j", 0.2444, 0.1397, 0.2556]], "relaxed_in": "r²SCAN", "starting_structure": "a calculated one, made by putting other elements into a structure from the Materials Project or the Crystallography Open Database and relaxing it with the learned potential PET-OMat"}, "ground_state": {"method": "r²SCAN", "program": "our DFT code", "energy_above_hull_meV_per_atom": 41, "magnetic_order": "none"}, "run_times": {"this_property": ["Our DFT code, r²SCAN single point with Bader charges (11 atoms, 252 k-points): 31 s on 4 vCPUs (Intel Xeon)."]}}